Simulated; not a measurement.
{"formula": "K3SmGa3B12S12I", "space_group": "P6_322", "property": "relaxed structure and ground state", "method": {"name": "BEEF-vdW", "program": "VASP 6.6.1", "in_general": "The crystal is relaxed with density functional theory in VASP, a plane-wave PAW code, using BEEF-vdW, a nonlocal van der Waals functional that was trained on molecules, solids and surfaces, with spin. DFT starts from a learned potential's guess (PET-MAD or PET-OMat) where that lies near the starting structure, and from the starting structure too where the guess goes far. A few collinear magnetic orders are tried wherever a moment survives, and the relaxation keeps the starting symmetry unless such an order lowers it. All this is at 0 K, for perfectly ordered crystals, without zero-point energy, spin–orbit coupling or a Hubbard U. VASP gives the energies, forces and stresses, and our own optimiser moves the atoms and the cell, with the stress corrected for the finite cutoff.", "caveats": ["Sm's empty 4f level may really lie below the conduction band, and narrow the gap.", "Holding 4f in the core can leave false steps in formation energy against La and Lu, which keep it in the valence. We haven't measured them in BEEF-vdW. A frozen 4f shell overstates the lanthanides' contraction. In our r²SCAN tests against measured cells, insulators' volumes were typically 2% too large with Pr or Nd and 1 to 2% too small with Dy to Tm, against 0.5% too large with Y, La or Lu.", "Spin–orbit coupling, which is left out, may narrow this gap. In our tests on 207 iodides, pooled over methods from PBE and r²SCAN to hybrids and G₀W₀, it took 0.2 eV off the gap in the median, and up to 0.5.", "Our PAW files hold the 4f electrons of Sm in the core, as those of a trivalent ion, so its 4f moments and levels are left out unless a method treats that shell by name."]}, "notes": ["Sm is calculated as trivalent, with its 4f electrons held in the core, so their moment and levels are left out."], "structure": {"cell": {"a": 13.006, "c": 9.424}, "sites": [["K", "6g", 0.7821, 0, 0], ["Sm", "2c", "1/3", "2/3", 0.25], ["Ga", "6g", 0.459, 0, 0], ["B", "12i", 0.2047, 0.5365, 0.7839], ["B", "12i", 0.2528, 0.589, 0.6076], ["S", "12i", 0.0678, 0.3931, 0.8207], ["S", "12i", 0.1608, 0.5079, 0.4483], ["I", "2b", 0, 0, 0.25]], "relaxed_in": "BEEF-vdW", "starting_structure": "a measured one from the Crystallography Open Database", "before_relaxation": {"space_group": "P6_322", "cell": {"a": 12.921, "c": 9.318}, "sites": [["K", "6g", 0.7851, 0, 0], ["Sm", "2c", "1/3", "2/3", 0.25], ["Ga", "6g", 0.4618, 0, 0], ["B", "12i", 0.2034, 0.5358, 0.7832], ["B", "12i", 0.2504, 0.5879, 0.6062], ["S", "12i", 0.0645, 0.393, 0.8205], ["S", "12i", 0.1592, 0.5067, 0.4459], ["I", "2b", 0, 0, 0.25]]}}, "values": {"volume_Å3_per_atom": 21.57, "density_g_per_cm3": 2.69, "formation_energy_eV_per_atom": -0.834, "band_gap_eV": 2.53, "least_direct_gap_eV": 2.53, "magnetic_order_without_4f_moments": "none"}, "measured": ["Measured at an unlisted temperature: a = 12.921 Å and c = 9.318 Å (Guo et al., Chemical Communications, 2009; COD 7104623). The relaxed volume is 2.5% larger. In the measured cell, the relaxed fractional coordinates put every atom within 0.05 Å of its measured place."], "notes_on_the_results": {"notes": ["Relaxed K₃SmGa₃B₁₂S₁₂I: space group P6_322, 64 atoms in the primitive cell, 21.57 Å³ per atom, 2.69 g/cm³", "Neighbours: K has 4 S (2 at 3.31 and 2 at 3.62 Å) and 2 I at 3.68 Å [2 more S at 4.04 Å]. Sm has 6 S at 2.86 Å [SmS₆ octahedron, angles 82 to 102°]. Ga has 4 S (2 at 2.26 and 2 at 2.39 Å) [GaS₄ tetrahedron, angles 104 to 117°]. B1 and B2 have 5 B at 1.77 to 1.83 Å and 1 S at 1.86 to 1.88 Å. S1 has 1 B at 1.86 Å, 1 Ga at 2.26 Å (B–S–Ga 97°) and 1 K at 3.62 Å. S2 has 1 B at 1.88 Å, 1 Ga at 2.39 Å (B–S–Ga 96°), 1 Sm at 2.86 Å and 1 K at 3.31 Å. I has 6 K at 3.68 Å.", "Formation energy: −0.834 eV per atom, from bcc K (space group Im-3m), rhombohedral Sm (space group R-3m), α-Ga (space group Cmce), α-rhombohedral B (space group R-3m), orthorhombic S₈ (space group Fddd) and solid I₂ (space group Cmce).", "Holding 4f in the core can leave false steps in formation energy against La and Lu, which keep it in the valence. We haven't measured them in BEEF-vdW. A frozen 4f shell overstates the lanthanides' contraction. In our r²SCAN tests against measured cells, insulators' volumes were typically 2% too large with Pr or Nd and 1 to 2% too small with Dy to Tm, against 0.5% too large with Y, La or Lu. Sm's empty 4f level may really lie below the conduction band, and narrow the gap.", "Magnetism: no moments survive from a start with parallel spins. Sm's 4f moment is left out, since its 4f electrons are held in the core.", "Band gap (BEEF-vdW): 2.53 eV, direct, at Γ. Spin–orbit coupling, which is left out, may narrow this gap. In our tests on 207 iodides, pooled over methods from PBE and r²SCAN to hybrids and G₀W₀, it took 0.2 eV off the gap in the median, and up to 0.5."]}, "run_times": {"this_calculation": ["The learned potential PET-OMat, first guess at the structure, which DFT may not use (64 atoms): 14 s on 4 vCPUs (Intel Xeon).", "VASP, BEEF-vdW single point, 2 runs (64 atoms): 6.2 min (2×2×2 k-mesh, spin-polarised, light settings) and 16 min (36 k-points) on 32 vCPUs.", "The learned potential PET-OMat, finite-difference Hessian to precondition DFT's relaxation (64 atoms): 14 s on 4 vCPUs (AMD EPYC).", "VASP, BEEF-vdW relaxation (64 atoms, 2×2×2 k-mesh, 3 steps): 14 min on 32 vCPUs (Intel Xeon).", "VASP, BEEF-vdW single point with band energies (64 atoms, 12 k-points, bands at 31 k-points): 23 min on 32 vCPUs (AMD EPYC).", "Together these used 32 vCPU-hours."]}}